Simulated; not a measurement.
{"formula": "Na3LiMn2O6", "space_group": "C2/m", "property": "magnetic ground state among collinear orders", "method": {"name": "r²SCAN+U (U = 1.7 eV on Mn)", "program": "dft", "known_error": "On oxides and halides with a U in our tests, it told rightly whether a magnet has a net moment or is an antiferromagnet in 158 of 184, missed measured ordered moments by 0.3 μB on average, and gave an order to 10 of 11 that really have none. Its competing phases and elements may have used any of our builds. Put on one zero, their energies agreed within 0.13 meV per atom in nine of ten, but about one magnetic run in fifty ended in another state."}, "notes": ["The moments are spins alone, and a site's is that within a sphere whose radius is about 0.4 of its atom's shortest bond.", "In our tests on oxides, the gap in r²SCAN with a U missed measured ones by 0.5 eV on average, and was about as often too wide as too narrow."], "caution": "Some of these results are doubtful; see the notes after them.", "structure": {"cell": {"a": 5.06, "b": 8.767, "c": 5.524, "beta": 107.86}, "sites": [["Na", "2a", 0, 0, 0], ["Na", "4g", 0, 0.3418, 0], ["Li", "2d", 0, 0.5, 0.5], ["Mn", "4h", 0, 0.1671, 0.5], ["O", "4i", 0.2075, 0, 0.6962], ["O", "8j", 0.2458, 0.3202, 0.6974]], "relaxed_in": "r²SCAN+U (U = 1.7 eV on Mn)", "starting_structure": "a calculated one from the Alexandria database"}, "values": {"magnetic_order": "ferromagnetic", "kind_of_order_is_decided_in_this_method": false, "net_moment_μB_per_formula_unit": 6.0, "magnetisation_T": 0.6, "site_moments_μB": {"Mn": 2.68}, "list_of_orders": [{"order": "parallel spins", "energy_meV_per_magnetic_atom": 0}, {"order": "spins opposed in none of the Mn–Mn pairs at 2.92 Å and all at 5.52 Å", "energy_meV_per_magnetic_atom": 0.0}, {"order": "spins opposed in 1/3 of the Mn–Mn pairs at 2.92 Å and all at 5.52 Å", "energy_meV_per_magnetic_atom": 3.5}, {"order": "spins opposed in 1/3 of the Mn–Mn pairs at 2.92 Å and none at 5.52 Å", "energy_meV_per_magnetic_atom": 3.5}, {"order": "spins opposed in all of the Mn–Mn pairs at 2.92 Å and half at 5.52 Å", "energy_meV_per_magnetic_atom": 4.7}]}, "ground_state": {"method": "r²SCAN+U", "program": "dft", "energy_above_hull_meV_per_atom": 0}, "notes_on_the_results": {"notes": ["By their coarse meshes of k-points, the list's energies can be several meV off.", "The magnetic order is undecided, since the lowest states are too close to rank with confidence. One of them has opposed spins and no net moment, and the values are for another.", "This is the lowest state found from 14 collinear starts. The list's distances and energies, per Mn, are from rougher runs with fewer k-points, on the structure relaxed from parallel spins. With the full k-points, and relaxed only where that promised a gain, the best other state lies within 0.1 meV per Mn of it. The gap depends on the order: in r²SCAN+U and on the same k-points, another state, with opposed spins and no net moment, has a gap that is 0.18 eV wider. The list leaves out further states, from +3.9 up."]}}